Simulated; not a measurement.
{"formula": "YB3O6", "space_group": "Ibam", "property": "point defect", "of": {"defect": "Cl on O's site", "site": ["O", "8j", 0.0664, 0.1588, 0]}, "method": {"name": "DD-RSH-CAM supercell at one k-point, with the atoms held where r²SCAN left them after a search in PBEsol, and corrected for its size", "program": "VASP 6.6.1, with our DFT code for the band gap and the permittivities, and pydefect 0.10.1 for the correction", "known_error": "Seventeen donors' levels were 0.19 eV from measured ones on average, but the six deeper than 0.1 eV were 0.4 off and the worst 1.7."}, "notes": ["VASP then ran DD-RSH-CAM on four of the defect's structures and on the perfect cell, with the atoms held. Those are the states that were stable in r²SCAN or might become so, and the hybrid hasn't tested any other charge. The valence-band top is the perfect cell's highest level, moved by r²SCAN's step from its k-point to the true top, and the gap of 9.1 eV is DD-RSH-CAM's by our DFT code. DD-RSH-CAM's share of exact exchange falls from 100% at short range to 33% at long range, which is the inverse of the crystal's electronic permittivity, and is half way between at 0.3 Å.", "Only the nearest neighbours are listed, so longer bonds may be left out.", "In our tests on nine oxides of Zn, Cd or main-group metals, DD-RSH-CAM's gap was always wider than the measured one, by 0.7 eV on average. So this gap may be too wide, and levels may lie nearer one edge or both than is given.", "The remaining notes are on the crystal's structure and ground state.", "The gap in r²SCAN is typically 20 to 30% too narrow, by our tests."], "caution": "Some of these results are doubtful; see the notes after them.", "values": {"host_band_gap_eV": 9.14, "stable_charges": [1, -1], "transition_levels": [{"charges": "+1/-1", "above_valence_band_eV": 6.46, "below_conduction_band_eV": 2.68}]}, "structure": {"cell": {"a": 6.062, "b": 8.327, "c": 7.759}, "sites": [["Y", "4a", 0, 0, 0.25], ["B", "4b", 0.5, 0, 0.25], ["B", "8j", 0.1199, 0.3142, 0], ["O", "8j", 0.0664, 0.1588, 0], ["O", "16k", 0.1529, 0.3997, 0.1519]], "relaxed_in": "r²SCAN", "starting_structure": "a calculated one from the Materials Project"}, "ground_state": {"method": "r²SCAN", "program": "our DFT code", "energy_above_hull_meV_per_atom": 0, "magnetic_order": "none"}, "notes_on_the_results": {"notes": ["Charges from +1 to −1 were calculated, in a supercell of 80 atoms whose images lie 9.8 Å apart. There, at one mean-value k-point, away from Γ, VASP relaxed 13 defect structures with PBEsol, and then, with r²SCAN, the best at each charge that the defect held. A relaxation stops, often at its first step in the second functional, once it is predicted to gain under 4 meV more in the first or 8 meV in the second, and that gain is counted. One that runs out of steps may have up to 50 meV left. The size correction (after Kumagai and Oba) uses a static permittivity of 7.4 to 8.9 by axis. Of three sites it is on the one that is lowest at a charge of +1, by 1.27 and 1.29 eV in PBEsol. Its other charges were started only there, and on another site its levels may differ.", "As the Fermi level rises through the gap, the defect's charge goes from +1 to −1. (+1/−1) lies 6.46 eV above the valence-band top and 2.68 eV below the conduction-band bottom. It takes more than one electron at once (negative U), and there the charge 0 lies 0.96 eV higher.", "Counting from the valence-band top, the study from r²SCAN's energies, in HSE06's gap of 6.9 eV, has (+1/−1) at 4.89 eV. That puts (+1/−1) 2.04 eV below HSE06's conduction-band bottom.", "At a charge of +1, it has 1 B at 1.95 Å and 2 Y at 2.64 to 2.69 Å, where O had 1 B at 1.33 Å and 2 Y at 2.38 Å, and one B atom has moved 0.9 Å away from the defect's site. At a charge of −1, it has 2 Y at 2.62 Å, 7 O at 2.72 to 3.11 Å and 1 B at 2.78 Å, where O had 2 B at 1.33 to 2.72 Å, 2 Y at 2.38 Å and 7 O at 2.39 to 2.99 Å (of which 1 B is now 3.32 Å away), and one B atom has moved 2.2 Å away from the defect's site.", "At a charge of −1, DD-RSH-CAM leaves a force of 0.9 eV/Å, net of any in the perfect cell, on an atom, so that state might gain up to some tenths of an eV by relaxing.", "Another form of this crystal is 1 meV per atom lower, so this one may be unstable to a distortion that this supercell can't hold.", "The remaining notes are on the crystal's structure and ground state.", "The crystal's relaxation began in space group C2/c with 20 atoms in the primitive cell, and ended within 0.03 Å of the higher symmetry of space group Ibam."]}, "run_times": {"this_property": ["Our DFT code, r²SCAN DFPT permittivity and Born charges with their ground state (20 atoms, 45 k-points, further k-points of its own for the field's response): 10 s on 16 vCPUs (AMD EPYC).", "Our DFT code, RPA@r²SCAN dielectric matrix at one q-point with its ground state (20 atoms, 3 k-points, 817 empty bands, 150 eV screening cutoff): 18 s on 16 vCPUs (Intel Xeon).", "Our DFT code, DD-RSH-CAM single point (20 atoms, 3×3×3 k-mesh): 24 s on 16 vCPUs (Intel Xeon).", "Our DFT code, DD-RSH-CAM's screened stand-in single point with band energies (20 atoms, 3×3×3 k-mesh, bands at 1 k-point): 52 s on 16 vCPUs (Intel Xeon).", "Our DFT code, r²SCAN single point (20 atoms, 45 k-points): 13 s on 4 vCPUs (Intel Xeon).", "Our DFT code, r²SCAN single point (20 atoms, 6×6×6 k-mesh): 7 s on 16 vCPUs (AMD EPYC).", "Our DFT code, HSE06 single point with band energies (20 atoms, 3×3×3 k-mesh, bands at 1 k-point): 21 s on 16 vCPUs (AMD EPYC).", "Our DFT code, r²SCAN single point with band energies (20 atoms, 100 k-points, bands at 4 k-points): 10 s on 4 vCPUs (Intel Xeon).", "Our DFT code, r²SCAN DFPT Γ-point phonons, permittivity and Born charges with their ground state (20 atoms, 45 k-points, further k-points of its own for the field's response): 19 s on 16 vCPUs (AMD EPYC).", "pydefect, finite-size charge corrections, 18 runs: 2 to 4 s each on 4 vCPUs, summing to 50 s.", "Its runs, timed or not, include those on the perfect crystal, and the semilocal search for the defect's structures."]}}